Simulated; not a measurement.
{"formula": "SrPd2SnP", "space_group": "P4/nmm", "property": "electric field gradients and quadrupole couplings", "method": {"name": "r²SCAN", "program": "dft", "known_error": "In our tests on 74 crystals, 83 quadrupole couplings of various elements lay typically 10% from the measured ones, and within 25% four times in five, though small ones can be far off."}, "notes": ["The gradients are for atoms at rest. Vzz is the tensor's principal value of largest size. A coupling is the size of eQVzz/h, for the isotope's tabulated quadrupole moment Q (Stone, IAEA, INDC(NDS)-0833, 2021). A site's number counts its element's sites in the structure's order.", "Spin–orbit coupling is left out, which can move the gradients at and beside Sn. In our tests it moved some heavy elements' by next to nothing, and Bi's in Bi₂Se₃ by over half."], "caution": "Some of these results are doubtful; see the notes after them.", "structure": {"origin_choice": 2, "cell": {"a": 4.372, "c": 10.584}, "sites": [["Sr", "2c", 0.25, 0.25, 0.2277], ["Pd", "2a", 0.75, 0.25, 0], ["Pd", "2c", 0.25, 0.25, 0.6579], ["Sn", "2b", 0.75, 0.25, 0.5], ["P", "2c", 0.25, 0.25, 0.8833]], "relaxed_in": "r²SCAN", "starting_structure": "a calculated one from the Open Quantum Materials Database"}, "values": {"sites": {"Sr": {"Vzz_1e21_V_per_m2": 1.86, "asymmetry": 0.0, "Vzz_axis": "along c", "isotope": "87Sr", "quadrupole_coupling_size_MHz": 13.7, "highest_NQR_line_MHz": 2.28}, "Pd1": {"Vzz_1e21_V_per_m2": null}, "Pd2": {"Vzz_1e21_V_per_m2": null}, "Sn": {"Vzz_1e21_V_per_m2": -13.8, "asymmetry": 0.0}, "P": {"Vzz_1e21_V_per_m2": 0.23, "asymmetry": 0.0}}}, "ground_state": {"method": "r²SCAN", "program": "dft", "energy_above_hull_meV_per_atom": 57, "magnetic_order": "none"}, "notes_on_the_results": {"notes": ["In 10²¹ V/m², Vzz comes out as +4.06 (asymmetry 0.00) at Pd1 and −4.58 (asymmetry 0.00) at Pd2. That isn't given as a value, since it's what is left of large parts that cancel, on which our codes have disagreed.", "At Sn and P, a coarser mesh of k-points may change the gradient by up to a quarter, or by 0.04 × 10²¹ V/m² where it is small."]}, "run_times": {"this_property": ["r²SCAN single point with electric field gradients, 2 runs (10 atoms): 9 s (968 k-points) and 15 s (1,960 k-points) on 16 vCPUs (AMD EPYC)."]}}